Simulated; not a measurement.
{"formula": "In4AsP3", "space_group": "P-43m", "property": "second-order optical susceptibility", "method": {"name": "r²SCAN perturbation theory to third order, for the electrons at low frequency with the ions held, on the structure from r²SCAN+rVV10", "program": "The DFT code, with our own scripts for the figures over directions", "known_error": "In our tests on CdTe, ZnGeP₂, GaAs and ZnO, whose gaps in r²SCAN are under 1.5 eV, the largest entries were 1.2, 1.2, 1.35 and 3.2 times those measured with infrared light (ZnO's by Zu et al., arXiv:2304.14532), and a smaller entry was far rougher."}, "notes": ["The response has local fields but no excitons, and keeps r²SCAN's own gap, which is about 0.8 eV on its k-mesh, though a mesh can miss the band edges.", "d is half of χ⁽²⁾, in Voigt's notation with x, y and z along a, b and c. Symmetry, and Kleinman's at low frequency, gives the entries that aren't listed, and all change sign in the inverted crystal.", "A powder's d is Kurtz and Perry's root mean square over orientations, which ignores phase matching. The largest d is a size, without its sign.", "A direction in square brackets is a lattice vector's."], "caution": "The crystal's structure or ground state is in some doubt; see the notes after the results.", "values": {"powder_d_pm_per_V": 81.1, "largest_d_with_pump_and_harmonic_polarised_alike_pm_per_V": 111, "light_polarised_for_that_d": "along [111]", "d_pm_per_V": {"d14": -96.0}, "refractive_index": 3.202, "miller_ratio_pm_per_V": 0.102}, "structure": {"cell": {"a": 5.934}, "sites": [["In", "4e", 0.2539, 0.2539, 0.2539], ["As", "1a", 0, 0, 0], ["P", "3c", 0, 0.5, 0.5]], "relaxed_in": "r²SCAN+rVV10", "starting_structure": "an ordered model of a disordered alloy, made by putting other elements into a structure from the Materials Project or the Crystallography Open Database and relaxing it with the learned potential PET-OMat"}, "ground_state": {"method": "r²SCAN+rVV10", "program": "dft", "energy_above_hull_meV_per_atom": 4, "magnetic_order": "none"}, "notes_on_the_results": {"notes": ["Miller's ratio is the powder's d over the cube of the mean linear susceptibility. The run bounds its own numerical error at 0.18 pm/V in an entry of d.", "The remaining notes are on the crystal's structure and ground state.", "At its size, the gap in r²SCAN+rVV10 is typically 20 to 40% too narrow, by our tests, and can be under half the real one."]}, "run_times": {"this_property": ["r²SCAN DFPT Raman tensors and χ⁽²⁾ with their ground state (8 atoms, 4×4×4 k-mesh, 9×9×9 k-mesh for the density and further k-points of its own for the field's response): 2.4 min on 16 vCPUs (AMD EPYC)."]}}